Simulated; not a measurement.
{"formula": "Rb3HgNp3S8", "space_group": "C2/m", "property": "band gap", "method": {"name": "HSE06, without phonons or spin–orbit coupling", "program": "dft", "known_error": "In our tests HSE06 left no gap in two magnets that are measured to have one of about 1 eV or more."}, "notes": ["The calculation keeps the crystal's symmetry, so it could miss a gap that needs orbitals or charges to order, or atoms to pair.", "The remaining notes are on the crystal's structure and ground state.", "A partly filled 5f shell has several states in r²SCAN, and a calculation can end in one that is up to 0.1 eV per atom above the lowest, with another gap and another ranking of the magnetic orders. An order of the 5f electrons can distort a crystal far more here than it really does: in our tests it strained a cubic one by 3.5%.", "The ground state's moments on neptunium are the spins alone, without the orbital moments that spin–orbit coupling brings. The real moments on neptunium, and their order, may be quite different, or they may vanish.", "r²SCAN+rVV10 can give a metal moments that are too large, or that the real one lacks, and can choose the wrong order."], "caution": "Some of these results are doubtful; see the notes after them.", "structure": {"cell": {"a": 13.564, "b": 8.424, "c": 16.023, "beta": 108.07}, "sites": [["Rb", "2a", 0, 0, 0], ["Rb", "2d", 0, 0.5, 0.5], ["Rb", "4e", 0.25, 0.25, 0], ["Rb", "4f", 0.25, 0.25, 0.5], ["Hg", "4i", 0.2495, 0, 0.2496], ["Np", "4i", 0.2501, 0, 0.7501], ["Np", "8j", 0, 0.2498, 0.2502], ["S", "4i", 0.1153, 0, 0.8479], ["S", "4i", 0.1292, 0, 0.338], ["S", "4i", 0.3709, 0, 0.1622], ["S", "4i", 0.3847, 0, 0.6519], ["S", "8j", 0.1231, 0.2822, 0.1478], ["S", "8j", 0.1236, 0.2176, 0.6482]], "relaxed_in": "r²SCAN+rVV10", "starting_structure": "a calculated one from the Alexandria database"}, "values": {"band_gap_eV": 0.0}, "ground_state": {"method": "r²SCAN+rVV10", "program": "dft", "energy_above_hull_meV_per_atom": 58, "band_gap_eV": 0.0, "band_gap_with_spin_orbit_eV": 0.0, "magnetic_order": "antiferromagnetic"}, "notes_on_the_results": {"notes": ["The bands touch, cross or nearly do, so any gap is under 0.05 eV.", "The band edges aren't followed once the gap has closed, so how far the bands overlap or have crossed is unknown.", "HSE06's state is the lower of two that were found with the d or f orbitals filled differently, by 2 meV per atom.", "The remaining notes are on the crystal's structure and ground state.", "The crystal's relaxation began in space group R-3m with 15 atoms in the primitive cell, and didn't keep that symmetry.", "Against the structure on which the magnetic orders were first compared, the lowest one's relaxation strains the crystal by up to 4.3% and shifts atoms by up to 0.34 Å.", "The ground state's Fermi level lies about 0.1 eV above a gap of about 0.4 eV, with 4 electrons between them for every 60 atoms. r²SCAN puts the filled 5f levels of neptunium too high and the empty ones too low, which can close a gap."]}, "run_times": {"this_property": ["HSE06 single point with band energies, 2 runs (60 atoms, 6 k-points, bands at 2 k-points, spin-polarised): 74 min to 2.2 h each on 32 vCPUs (Intel Xeon).", "PBEsol+U single point, 3 runs (60 atoms, 4 k-points, spin-polarised): 78 s to 13 min each on 16 vCPUs (Intel Xeon), summing to 25 min.", "PBEsol+U search for the lowest filling of the orbitals (60 atoms, 4 k-points, spin-polarised, light settings): 59 min on 16 vCPUs (Intel Xeon).", "Together these used 131 vCPU-hours."]}}